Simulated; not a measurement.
{"property": "core-level binding energies and their shifts (XPS)", "surface": "bare NiAl(110)", "species": "EtOH (ethanol), adsorbed whole. Its O is bonded to 1 Al of the surface.", "structure_from": "r²SCAN+rVV10 in our DFT code relaxed it, after a search with a learned potential. It's the lowest structure found in which the adsorbate stays whole, and its reactions, which may lead lower, weren't searched for. In that functional it lies at -0.88 eV from the clean slab and the free adsorbate.", "series": ["Core levels after adsorption of water and the alcohols, ROH, on bare NiAl(110), changing the group R", "Core levels after adsorption of ethyl compounds, EtX, on bare NiAl(110), changing the head group X", "Core levels after adsorption of EtOH on bare silicides and aluminides, changing the compound"], "slab": "The slab was cut from the bulk crystal, with 4 atomic layers. The lowest 2 are held at the bulk's places. Here its cell has 32 Ni, 32 Al, 2 C, O and 6 H in all, on 0.92 nm², which makes 1.08 of the added species per nm².", "definition": "A binding energy is the energy that takes one electron out of that atom's core shell, with the other electrons relaxed and the nuclei held, as in the main line of an X-ray photoelectron spectrum (XPS). It counts from the Fermi level. For a shift from a gas, the clean face's work function is added. A shift is this line less the other, so that a positive one is a higher binding energy. Its initial-state part is the change in the depth of the shell's Kohn–Sham level without a hole, and its final-state part is the rest, which is negative where the hole is better screened. Satellites, multiplets and vibrations are left out.", "method": "Plane-wave PAW DFT in VASP 6.6.1, in r²SCAN, RPBE and PBEsol, all on that one structure, with a cutoff of 450 eV, real-space projectors, Gaussian smearing of 0.15 eV, a Γ-centred 3×3 mesh, and the Coulomb kernel cut off across the vacuum. The PAW files are Ni, Al_GW, C, O and H. Each energy is the difference of two self-consistent total energies, with and without the hole (ΔSCF). The hole is spherical and has no spin, and the rest of the core is frozen. The runs have no spin. The electron goes to the Fermi level. Our own classical correction, for a charge and its mirror image with the calculated dipole, takes out the repulsion of the hole's periodic images. Charges are Bader's, from critic2, and count the hole's own. They're only a rough guide to a shift, since a hole makes its atom's basin swell, and the border between two atoms of one element moves easily. So a species' gain of Bader electrons overstates what the hole draws from the slab, most of all where its atom is bonded to the surface. A bond here is a distance within about 0.4 Å of the sum of two covalent radii.", "scale": "The calculation gives only differences, so each functional is made to match one measured line of each element, which no shift depends on: O 1s at 539.9 eV in H2O gas (as given by Ozaki et al., 2016); C 1s at 290.84 eV in CH4 gas (as given by Wang and Chong, 2025); Al 2p3/2 at 72.7 eV from the Fermi level in aluminium (as given by Preobrajenski et al., 2021); Ni 2p3/2 at 852.8 eV from the Fermi level in NiAl (as given by Hsu et al., 1988).", "known_errors": "Our lab check was on faces of metals, clean and with atoms or small molecules. r²SCAN missed 19 measured shifts of the substrate's own top atoms by 0.07 eV on average, or 20% of their mean size (RPBE by 0.06 eV and PBEsol by 0.06 eV), and by 0.1 at most, and had the right sign in 15 of the 15 of 0.2 eV or more. It missed 34 binding energies by 0.20 eV on average, or 0.05% (RPBE by 0.26 eV and PBEsol by 0.27 eV), and by 0.7 at most. In a change of those from one species or surface to another it missed by 0.29 eV, or 23% of the changes' mean size. That met our own marks. It had no case like this one, with such a species on this sort of substrate, so these values' errors may be larger. The scale of Al is set in a metallic crystal, and carries over to other materials less well. On such scales r²SCAN's binding energies of gases were off from measurements by -0.1 to +0.1 eV for Sn, -1.2 to -0.3 eV for Ti, -1.1 to -0.3 eV for Cr, +0.3 to +0.4 eV for Fe and +0.2 to +0.9 eV for Co (at most 0.3%), and no other element was tested. A distance between such a line and another element's has that error too, and shifts between like compounds should be surer. On the molecules by which we chose the PAW files, r²SCAN's shifts differed on average from those of all-electron PySCF, whose whole core relaxes, by 0.03 eV for O (2%; 8 molecules; 0.05 eV in the final-state part alone), 0.05 eV for C (1%; 10 molecules; 0.03 eV in the final-state part alone), 0.15 eV for Al (6%; 6 molecules; 0.09 eV in the final-state part alone) and 0.08 eV for Ni (8%; 3 molecules; 0.23 eV in the final-state part alone). In tests on Al, Cu or Ru, a line moved by 0.02 eV on average and 0.07 at most with the holes twice as far apart, at the same coverage (6 holes, in PBEsol); by 0.01 eV on average and 0.02 at most with a finer k-mesh (6 holes, in PBEsol); by 0.04 eV on average and 0.14 at most with a cutoff of 600 eV and exact projectors (6 holes, in r²SCAN). At the top of a tall species the holes' distance moved one by 0.11 eV. No thicker slab of a metal was tested. No shift of a surface species from a free molecule was checked against measurements, and such a one also has the error of the face's vacuum level. The lines are for this coverage, and include the field of the species in the other cells. In three PBEsol tests outside metals, a quarter of the coverage moved a line by 0.14 to 0.37 eV, or 14 to 27% of the species' change to the vacuum level. A line also depends on its structure: bonds 0.02 Å shorter moved one molecule's Hf 4f by 0.22 eV.", "substrate": {"about": "Its own lines are of a hole in a supercell of 128 atoms of the bulk crystal, at the slab's calculated lattice. The scales' crystals have lattices of their own, so even a pure metal's line can differ a little from the one that sets its scale.", "binding_energy_eV": {"Ni 2p3/2": {"r²SCAN": 852.87, "RPBE": 852.87, "PBEsol": 852.87}, "Al 2p3/2": {"r²SCAN": 72.42, "RPBE": 72.48, "PBEsol": 72.46}}, "clean_face's_work_function_eV": {"r²SCAN": 4.83, "RPBE": 4.62, "PBEsol": 4.81}, "work_function_with_the_species_in_r²SCAN_eV": 3.61}, "lines": [{"line": "O 1s", "atom": "O1", "which_is": "O in EtOH, bonded to H and C, and to Al of the surface", "atoms_like_it_with_itself": 1, "bond_lengths_ang": {"H": [0.97], "C": [1.46], "surface Al": [1.98]}, "height_over_the_clean_face's_outermost_heavy_atom_ang": 2.1, "binding_energy_eV": {"r²SCAN": 533.9, "RPBE": 533.84, "PBEsol": 533.89}, "shifts": [{"from": "free EtOH's O bonded to H and C", "eV": {"r²SCAN": -0.03, "RPBE": -0.28, "PBEsol": -0.13}, "initial-state_part_in_r²SCAN_eV": 2.95, "final-state_part_in_r²SCAN_eV": -2.98}], "in_r²SCAN": {"bader_charge_without_and_with_the_hole_e": [-1.32, -0.91], "species'_gain_of_bader_electrons_with_the_hole": 0.42, "correction_for_the_hole's_images_already_included_eV": -0.04}}, {"line": "C 1s", "atom": "C2", "which_is": "C in EtOH, bonded to 2 H, O and C", "atoms_like_it_with_itself": 1, "bond_lengths_ang": {"H": [1.09, 1.09], "O": [1.46], "C": [1.51]}, "height_over_the_clean_face's_outermost_heavy_atom_ang": 3.2, "doubt": "With a hole in every cell the work function is under 2 eV, so the species probably draws too many electrons. In one such test, putting the holes twice as far apart cut those by 30%, and the line by 0.11 eV.", "binding_energy_eV": {"r²SCAN": 287.02, "RPBE": 286.93, "PBEsol": 286.91}, "shifts": [{"from": "free EtOH's C bonded to 2 H, O and C", "eV": {"r²SCAN": -0.49, "RPBE": -0.71, "PBEsol": -0.64}, "initial-state_part_in_r²SCAN_eV": 1.82, "final-state_part_in_r²SCAN_eV": -2.31}], "in_r²SCAN": {"bader_charge_without_and_with_the_hole_e": [0.43, -0.64], "species'_gain_of_bader_electrons_with_the_hole": 0.45, "correction_for_the_hole's_images_already_included_eV": -0.11}}, {"line": "C 1s", "atom": "C3", "which_is": "C in EtOH, bonded to 3 H and C", "atoms_like_it_with_itself": 1, "bond_lengths_ang": {"H": [1.09, 1.09, 1.09], "C": [1.51]}, "height_over_the_clean_face's_outermost_heavy_atom_ang": 3.6, "doubt": "With a hole in every cell the work function is under 2 eV, so the species probably draws too many electrons. In one such test, putting the holes twice as far apart cut those by 30%, and the line by 0.11 eV.", "binding_energy_eV": {"r²SCAN": 285.61, "RPBE": 285.63, "PBEsol": 285.54}, "shifts": [{"from": "free EtOH's C bonded to 3 H and C", "eV": {"r²SCAN": -0.3, "RPBE": -0.47, "PBEsol": -0.42}, "initial-state_part_in_r²SCAN_eV": 1.53, "final-state_part_in_r²SCAN_eV": -1.83}], "in_r²SCAN": {"bader_charge_without_and_with_the_hole_e": [0.05, -1.14], "species'_gain_of_bader_electrons_with_the_hole": 0.35, "correction_for_the_hole's_images_already_included_eV": -0.18}}, {"line": "Al 2p3/2", "atom": "Al4", "which_is": "surface Al bonded to 6 Ni and 2 Al, and to O of the species", "atoms_like_it_with_itself": 1, "bond_lengths_ang": {"Ni": [2.5, 2.5, 2.52, 2.52, 2.66, 2.67], "Al": [2.87, 2.88], "species O": [1.98]}, "height_over_the_clean_face's_outermost_heavy_atom_ang": 0.2, "binding_energy_eV": {"r²SCAN": 72.86, "RPBE": 72.91, "PBEsol": 72.88}, "shifts": [{"from": "the substrate's own line", "eV": {"r²SCAN": 0.44, "RPBE": 0.43, "PBEsol": 0.43}, "initial-state_part_in_r²SCAN_eV": 0.53, "final-state_part_in_r²SCAN_eV": -0.09}], "in_r²SCAN": {"bader_charge_without_and_with_the_hole_e": [1.77, 0.35], "correction_for_the_hole's_images_already_included_eV": 0.0}}], "agreement_of_the_functionals": {"shifts_whose_sign_they_agree_on": 3, "shifts_whose_sign_they_disagree_on": 0, "other_shifts_within_0.1_eV_of_zero_in_one_or_more": 1, "their_mean_span": "0.16 eV, or 51% of the shifts' mean size"}, "clean_face's_top_atoms'_binding_energies_in_r²SCAN_eV": ["Al bonded to 6 Ni and 4 Al, 0.0 Å deep: 72.25", "Al bonded to 8 Ni and 6 Al, 2.1 Å deep: 72.27"], "structure": {"about": "In Å, with z along the outward normal. The atoms with lines are numbered, and the rest of the species and the slab's nearest atoms follow.", "cell_ang": [[11.43, 0.0, 0.0], [-5.715, 8.082, 0.0], [0.0, 0.0, 21.0]], "atoms": ["O1 0.00 0.00 0.00", "C2 -0.10 1.03 1.03", "C3 1.26 1.51 1.47", "Al4 0.02 0.18 -1.97", "H 1.81 1.94 0.63", "H 1.85 0.70 1.89", "H 1.15 2.28 2.24", "H -0.69 0.62 1.84", "H -0.67 1.82 0.54", "H 0.51 -0.77 0.30", "Ni -1.41 2.20 -2.34", "Ni 1.46 2.20 -2.35", "Ni -1.41 -1.85 -2.35", "Ni 1.47 -1.85 -2.35", "Ni -1.39 0.18 -4.23", "Ni 1.44 0.18 -4.23", "Al -2.85 0.18 -2.16", "Al 2.90 0.17 -2.16", "Al 0.03 2.20 -4.24", "Al 0.03 -1.85 -4.23"]}, "run_times": ["the ground state of a slab in VASP, in PBEsol and then RPBE and then r²SCAN (73 atoms): 934 s on 16 vCPUs (AMD EPYC).", "a core hole of a slab in VASP, in PBEsol and then RPBE and then r²SCAN, 4 runs (73 atoms): 685 to 969 s each on 16 vCPUs (AMD EPYC, Intel Xeon)."]}